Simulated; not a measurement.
{"formula": "Ni2CrSe4", "space_group": "Imma", "property": "electric field gradients and quadrupole couplings", "method": {"name": "r²SCAN", "program": "our DFT code", "known_error": "In our tests on 74 crystals, none a known magnet or with a U, 83 quadrupole couplings lay typically 10% from the measured ones, but small ones can be far off, and in four salts with nearly degenerate d orbitals Fe's Mössbauer splittings were mostly 1.6 to 3 times too large."}, "notes": ["The gradients are for atoms at rest. Vzz is the tensor's principal value of largest size. A coupling is the size of eQVzz/h, for the isotope's tabulated quadrupole moment Q (Stone, IAEA, INDC(NDS)-0833, 2021). A site's number counts its element's sites in the structure's order.", "The gradients are those of the magnetic state, whose order, uneven filling of the orbitals or slight distortion can give a site a gradient or an asymmetry that the structure's symmetry forbids. Where it makes a site's atoms differ, the largest is given. An NQR line leaves out the hyperfine field of that order, which would split it.", "The remaining notes are on the crystal's structure and ground state.", "Without a U, r²SCAN can turn an insulating sulfide or selenide with moments into a metal, as r²SCAN did GaV₄S₈ in our tests, though most such metals had no gap in HSE06 either.", "r²SCAN can give a metal moments that are too large, or that the real one lacks, and can choose the wrong order."], "caution": "Some of these results are doubtful; see the notes after them.", "structure": {"cell": {"a": 7.116, "b": 7.243, "c": 10.166}, "sites": [["Ni", "4a", 0, 0, 0], ["Ni", "4e", 0, 0.25, 0.6256], ["Cr", "4c", 0.25, 0.25, 0.25], ["Se", "8h", 0, 0.0098, 0.2405], ["Se", "8i", 0.2347, 0.25, 0.0041]], "relaxed_in": "r²SCAN", "starting_structure": "a calculated one from the Alexandria database"}, "values": {"sites": {"Ni1": {"Vzz_1e21_V_per_m2": 0.72, "asymmetry": 0.58, "isotope": "61Ni", "quadrupole_coupling_size_MHz": 2.8, "highest_NQR_line_MHz": 1.48}, "Ni2": {"Vzz_1e21_V_per_m2": -1.5, "asymmetry": 0.48, "isotope": "61Ni", "quadrupole_coupling_size_MHz": 5.88, "highest_NQR_line_MHz": 3.05}, "Cr": {"Vzz_1e21_V_per_m2": 0.92, "asymmetry": 0.75, "Vzz_axis": "at 70° to its shortest bond (to Se)", "isotope": "53Cr", "quadrupole_coupling_size_MHz": 3.33, "highest_NQR_line_MHz": 1.82}, "Se1": {"Vzz_1e21_V_per_m2": 12.9, "asymmetry": 0.34}, "Se2": {"Vzz_1e21_V_per_m2": -12.9, "asymmetry": 0.13}}}, "ground_state": {"method": "r²SCAN", "program": "our DFT code", "energy_above_hull_meV_per_atom": 23, "magnetic_order": "ferrimagnetic"}, "notes_on_the_results": {"notes": ["By Löwdin's projections, Cr's d orbitals hold 4.80 electrons, and dxy + dx²−y² − (dxz + dyz)/2 − dz² is +0.03, with z along the axis of Vzz. These counts move charge from anions to cations, so they compare only between sites with like neighbours, and to about 0.03 electron. A positive imbalance makes Vzz more positive, but uneven p orbitals, which aren't counted, often outweigh it.", "The gradient at Ni1 and Ni2 is less sure than the known error says. In our repeats of gradients over 0.3 × 10²¹ V/m² that passed our other checks, our DFT code's and VASP's sizes differed by over a quarter at 17 of 48 sites of Ni and 12 of 44 of Ir, against 4% of all others.", "At Ni1, Ni2, Se1 and Se2, a coarser mesh of k-points may change the gradient by up to a quarter, or by 0.04 × 10²¹ V/m² where it is small."]}, "run_times": {"this_property": ["Our DFT code, r²SCAN single point with electric field gradients, 2 runs (14 atoms, spin-polarised): 56 s (7×7×7 k-mesh) and 2.0 min (9×9×9 k-mesh) on 16 vCPUs (AMD EPYC).", "Our DFT code, r²SCAN single point (14 atoms, 384 k-points, spin-polarised): 2.0 min on 16 vCPUs (AMD EPYC).", "Together these used 80 vCPU-minutes."]}}